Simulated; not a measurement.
{"formula": "YTiNbO6", "space_group": "P2_1/c", "property": "effective masses", "method": {"name": "r²SCAN without spin–orbit coupling or phonons, as the bare bands' conductivity masses, averaged over each edge's carriers at 300 K", "program": "The DFT code and BoltzTraP2 26.3.1"}, "notes": ["A carrier's mass is the harmonic mean over directions.", "The distance to the next band is the least at one k-point, among the states within 0.1 eV of the edge.", "Values are capped at 50 mₑ. A heavier mass is only rough, and the interpolation's noise can make it far too light.", "The remaining notes are on the crystal's structure and ground state.", "In a wide-gap oxide of Ti, V, Nb, Ta, Mo or W, the gap in r²SCAN is typically 0 to 15% below the measured edge of absorption, by our tests."], "caution": "Some of these results are doubtful; see the notes after them.", "structure": {"cell": {"a": 5.179, "b": 14.642, "c": 5.572, "beta": 90.56}, "sites": [["Y", "4e", 0.2441, 0.0002, 0.2366], ["Ti", "4e", 0.1861, 0.6643, 0.1893], ["Nb", "4e", 0.3214, 0.1692, 0.6829], ["O", "4e", 0.0362, 0.0926, 0.5567], ["O", "4e", 0.0841, 0.5868, 0.4122], ["O", "4e", 0.1428, 0.2401, 0.3606], ["O", "4e", 0.3592, 0.7577, 0.3663], ["O", "4e", 0.4169, 0.0852, 0.9092], ["O", "4e", 0.4638, 0.5924, 0.0668]], "relaxed_in": "r²SCAN", "starting_structure": "a calculated one from the Materials Project"}, "values": {"electron_mass_mₑ": 5.4, "electron_masses_by_direction_mₑ": {"at 13° from the normal to the bc plane": 2.6, "at 13° from c": 6.4, "along b": "over 50"}, "electron_density_of_states_mass_mₑ": 7.5, "effective_density_of_conduction_states_at_300_K_per_cm3": 5.2e+20, "conduction_bottom_at": "Γ", "distance_to_the_next_conduction_band_eV": 0.0, "hole_mass_mₑ": 2.4, "hole_masses_by_direction_mₑ": {"at 8° from the normal to the ab plane": 1.4, "along b": 2.5, "at 8° from a": 6.7}, "hole_density_of_states_mass_mₑ": 2.5, "effective_density_of_valence_states_at_300_K_per_cm3": 9.8e+19, "valence_top_at": "Γ", "distance_to_the_next_valence_band_eV": 0.0}, "ground_state": {"method": "r²SCAN", "program": "dft", "energy_above_hull_meV_per_atom": 7, "magnetic_order": "none"}, "notes_on_the_results": {"notes": ["Electrons, whose edge lies at Γ: 2.61 mₑ at 13° from the normal to the bc plane, 6.42 at 13° from c and 68 along b, with a harmonic mean of 5.41. Their density-of-states mass, with all bands and valleys, is 7.51 mₑ. At the edge's own wavevector, the next band lies 0.01 eV higher. Among the states within 0.1 eV of the edge, that vertical distance falls to zero."], "on_the_method": {"known_error": "We have no test on bands as narrow as its electrons', whose masses depend strongly on the functional, and whose real carriers often hop as small polarons, while in our tests the holes' masses of nine semiconductors were 13% off HSE06's."}}, "run_times": {"this_property": ["r²SCAN single point with band energies, 6 runs (36 atoms, 24 k-points): from 11 s (bands at 13 k-points) to 81 s (bands at 320 k-points) on 16 vCPUs (AMD EPYC), summing to 4.8 min.", "r²SCAN single point with band energies (36 atoms, 24 k-points, bands at 1 k-point): 11 s on 4 vCPUs (AMD EPYC).", "BoltzTraP2, band interpolation and Boltzmann transport (36 atoms, 18 bands, 566 irreducible k-points): 20 s on 4 vCPUs (AMD EPYC).", "Together these used 79 vCPU-minutes."]}}